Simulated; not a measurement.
{"formula": "Li2PbVCl6", "space_group": "R3", "property": "refractive index and optical absorption", "method": {"name": "r²SCAN+U by independent particles, moved to HSE06's gap, without excitons, local fields, phonons or spin–orbit coupling", "program": "dft", "known_error": "We have no test on magnets, and in our tests on 54 other crystals with direct gaps over 1.2 eV, it missed the refractive index measured below the gap by 3% on average."}, "notes": ["In a magnet one shift for all transitions is crude, and those within an ion's own shell, which colour many such crystals, are missing. If p, d or f levels of Pb form a band edge, spin–orbit coupling mixes them, which can brighten a weak or forbidden transition, though not one that parity forbids.", "Spin–orbit coupling, which is left out, narrows the band gap by an estimated 0.66 eV, and may move the onsets by as much. A solar cell's efficiency could be far from this one.", "The onsets share the error of HSE06's gap. In our tests on 44 magnetic insulators of 3d metals, HSE06 missed the measured gap, mostly an edge of absorption, by 0.7 eV on average, and was usually too wide.", "The remaining notes are on the crystal's structure and ground state.", "In our tests on five chlorides and bromides, the gap in r²SCAN with a U was up to 1.5 eV too narrow.", "With spin–orbit coupling a gap in r²SCAN+U is usually too narrow, so it needn't be nearer the real one than the gap without.", "r²SCAN+U can choose the wrong magnetic order, or give one to a crystal that really has none."], "caution": "The crystal's structure or ground state is in some doubt; see the notes after the results.", "values": {"refractive_index_at_long_wavelengths": 1.88, "electronic_permittivity": 3.54, "refractive_index_at_589_nm": 1.93, "refractive_index_at_589_nm_by_polarisation": {"across c": 1.93, "along c": 1.92}, "birefringence_at_long_wavelengths": 0.011, "birefringence_at_589_nm": 0.011, "abbe_number": 26, "onset_of_direct_absorption_at_1_per_μm_eV": 3.9, "onset_above_band_gap_eV": 0.13, "onset_of_direct_absorption_at_10_per_μm_eV": 4.33, "direct_absorption_at_589_nm_per_μm": 0, "efficiency_of_an_ideal_solar_cell_0.5_μm_thick_by_direct_absorption_percent": 0.1}, "structure": {"cell": {"a": 6.587, "c": 18.092}, "sites": [["Li", "3a", 0, 0, 0], ["Li", "3a", 0, 0, 0.4863], ["Pb", "3a", 0, 0, 0.1975], ["V", "3a", 0, 0, 0.6848], ["Cl", "9b", 0.0011, 0.3327, 0.756], ["Cl", "9b", 0.0168, 0.6182, 0.2646]], "relaxed_in": "r²SCAN+U (U = 1 eV on V)", "starting_structure": "a calculated one from the Alexandria database"}, "ground_state": {"method": "r²SCAN+U", "program": "dft", "energy_above_hull_meV_per_atom": 45, "magnetic_order": "antiferromagnetic", "kind_of_order_is_decided_in_this_method": false}, "notes_on_the_results": {"notes": ["Every transition is moved up by 0.81 eV, which makes the least direct gap 3.81 eV, as in HSE06. The band gap in HSE06 is 3.78 eV, and without phonons nothing is absorbed between the two.", "The transition across r²SCAN+U's least direct gap is forbidden or nearly so: its Kane energy 2|p|²/m is under 0.01 eV. The first transition at that point whose mean Kane energy is 1 eV or more lies 2.44 eV higher.", "The polarisations' onsets lie close together: their spread, from where one reaches 1 per μm to where all do, is 0.01 eV.", "Up to 11 eV, the mean ε₂, smoothed by 0.1 eV, has peaks of 0.86 at 4.4 eV and 4.9 at 6.7 eV.", "The remaining notes are on the crystal's structure and ground state.", "The magnetic order is undecided, since the lowest states are too close to rank with confidence.", "The gap depends on the order: in r²SCAN+U and on the same k-points, another state, with a net moment of 3.0 μB per formula unit, has a gap that is 0.19 eV narrower."]}, "run_times": {"this_property": ["HSE06 single point with band energies (20 atoms, 16 k-points, bands at 2 k-points, spin-polarised): 81 s on 16 vCPUs (Intel Xeon).", "r²SCAN+U single point with independent-particle optics (20 atoms, 100 k-points, 170 bands, k·p interpolation between the k-points, spin-polarised): 1.9 min on 16 vCPUs (Intel Xeon).", "r²SCAN+U single point with independent-particle optics (20 atoms, 100 k-points, 1 k-point for the optics, 49 empty bands, spin-polarised): 50 s on 16 vCPUs (Intel Xeon).", "Together these used 65 vCPU-minutes."]}}